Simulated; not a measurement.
{"formula": "FeNi2Cu", "space_group": "I4/mmm", "property": "relaxed structure and formation energy", "method": {"name": "r²SCAN", "program": "dft", "known_error": "On magnetic metals in our tests, it missed measured formation enthalpies by 0.08 eV per atom and volumes by 2% on average. Its competing phases and elements may have used any of our builds. Put on one zero, their energies agreed within 0.13 meV per atom in nine of ten, but about one magnetic run in fifty ended in another state."}, "notes": ["A learned potential took the relaxation's first steps, and DFT finished it. No distortion of lower symmetry was looked for, except any that an order of spins or orbitals brings, so the crystal may be unstable against one.", "The hull is built from a list of measured and predicted phases of these elements, in the same method. Most of those were relaxed by a learned potential and then loosely by DFT, which in a few left the potential's cell as it was.", "In our tests the cohesive energies of 22 transition metals missed by 0.4 eV per atom on average, and a compound carries its elements' errors in proportion.", "The states at the Fermi level are averaged over about 0.1 eV.", "The formation energy is relative to ferromagnetic bcc Fe, ferromagnetic fcc Ni and fcc Cu.", "Our list of phases has no other structure of this formula, so none was compared.", "r²SCAN puts the magnetic metals Cr, Fe and Co too low in energy beside many of their compounds, so one that has been made can seem unstable, most of all where that element is among its competing phases. In our tests, the formation energies of CoSb, Co₂P, Zr₂Co, HfCo₂, FeGe, FeSi and Cr₃Si lay about 0.1 to 0.2 eV per atom above measured ones, but those of Pt's alloys with Cr or Fe (CrPt₃, FePt, FePt₃ and Fe₃Pt) lay about as far below.", "r²SCAN can give a metal moments that are too large, or that the real one lacks, and can choose the wrong order."], "structure": {"cell": {"a": 3.621, "c": 6.747}, "sites": [["Fe", "2a", 0, 0, 0], ["Ni", "4d", 0, 0.5, 0.25], ["Cu", "2b", 0, 0, 0.5]], "relaxed_in": "r²SCAN", "before_relaxation": {"source": "a calculated one from the Alexandria database", "space_group": "I4/mmm", "cell": {"a": 3.624, "c": 6.9}, "sites": [["Fe", "2a", 0, 0, 0], ["Ni", "4d", 0, 0.5, 0.25], ["Cu", "2b", 0, 0, 0.5]]}}, "values": {"formation_energy_eV_per_atom": -0.052, "energy_above_hull_meV_per_atom": 39, "cohesive_energy_eV_per_atom": 4.52, "band_gap_eV": 0.0, "states_at_fermi_level_per_eV_per_atom": 0.46, "unenhanced_sommerfeld_coefficient_mJ_per_K2_per_mol_of_atoms": 1.09, "density_g_per_cm3": 8.89, "volume_Å3_per_atom": 11.06, "magnetic_order": "ferromagnetic", "kind_of_order_is_decided_in_this_method": true, "net_moment_μB_per_formula_unit": 4.23, "dimensions_of_bonding": 3, "is_polar": false, "nearest_neighbours_Å": {"Fe–Ni": 2.47, "Ni–Cu": 2.47}, "neighbours": {"Fe": "8 Ni at 2.47 Å and 4 Cu at 2.56 Å [cuboctahedron]", "Ni": "4 Fe at 2.47 Å, 4 Cu at 2.47 Å and 4 Ni at 2.56 Å [cuboctahedron]", "Cu": "8 Ni at 2.47 Å and 4 Fe at 2.56 Å [cuboctahedron]"}, "shortest_distances_of_other_pairs_Å": {"Fe–Fe": 3.62, "Cu–Cu": 3.62}, "lowest_mixture_of_other_formulas": [{"formula": "FeNi3", "space_group": "Pm-3m", "share_of_atoms": 0.5, "formation_energy_eV_per_atom": -0.13, "structure_is_from": "the Materials Project"}, {"formula": "FeNi", "space_group": "P4/mmm", "share_of_atoms": 0.25, "formation_energy_eV_per_atom": -0.105, "structure_is_from": "the Materials Project"}, {"formula": "Cu", "share_of_atoms": 0.25}], "energy_above_that_mixture_meV_per_atom": 39}, "run_times": {"relaxation_and_ground_state": ["The learned potential PET-OMat, first guess at the structure, which DFT may not use (4 atoms): 9 s on 4 vCPUs (AMD EPYC).", "r²SCAN single point, 10 runs: from 5 s (4 atoms, 200 k-points, spin-polarised) to 36 s (16 atoms, 256 k-points, spin-polarised, light settings) on 4 vCPUs (AMD EPYC), summing to 2.9 min.", "r²SCAN single point, 4 runs (spin-polarised): from 10 s (8 atoms, 512 k-points, light settings) to 23 s (8 atoms, 1,024 k-points) on 16 vCPUs (AMD EPYC), summing to 70 s.", "r²SCAN relaxation (4 atoms, 864 k-points, spin-polarised, 6 steps): 17 s on 4 vCPUs (AMD EPYC).", "r²SCAN relaxation, 3 runs (spin-polarised): from 16 s (8 atoms, 968 k-points, 6 steps) to 20 s (8 atoms, 450 k-points, 6 steps) on 16 vCPUs (AMD EPYC), summing to 53 s.", "r²SCAN single point with band energies (4 atoms, 4,800 k-points, bands at 399 k-points, spin-polarised): 12 s on 16 vCPUs (AMD EPYC).", "Together these used 49 vCPU-minutes."]}}